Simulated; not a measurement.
{"formula": "In2Mo15Se19", "space_group": "R-3c", "property": "Bader charges", "method": {"name": "r²SCAN, with Bader's analysis of the density", "program": "our DFT code", "known_error": "In our tests on over 100 crystals, our DFT code's and VASP's mean charges of an element differed by 0.01 e in the median, and by about 0.3 e at most, in perchlorates, where our DFT code's match a calculation with all the electrons."}, "notes": ["Sites are numbered by element in the order of the structure's list, and are given only where an element's atoms differ by 0.05 e or more.", "A Bader charge is not an oxidation state: in a salt it's usually smaller, and in an alloy it also counts how the atoms share the space.", "Our own script averages the atoms' charges, and gives any maximum of the density on a bond between two like atoms of a non-metal or metalloid to those atoms.", "Electrons between the atoms, as in an electride, count as an atom's unless the density has a maximum there."], "values": {"mean_charges_e": {"In": 0.75, "Mo": 0.82, "Se": -0.73}, "charges_of_unlike_sites_e": {"Mo1": 0.7, "Mo2": 0.84, "Mo3": 0.87, "Se1": -0.65, "Se2": -0.61, "Se3": -0.76, "Se4": -0.72, "Se5": -0.79}, "mean_basin_volumes_Å3": {"In": 30.7, "Mo": 14.1, "Se": 28.3}}, "structure": {"cell": {"a": 9.794, "c": 58.582}, "sites": [["In", "12c", 0, 0, 0.111], ["Mo", "18e", 0.1573, 0, 0.25], ["Mo", "36f", 0.011, 0.1591, 0.7113], ["Mo", "36f", 0.0164, 0.1641, 0.9809], ["Se", "12c", 0, 0, 0.0538], ["Se", "12c", 0, 0, 0.1765], ["Se", "18e", 0.6935, 0, 0.25], ["Se", "36f", 0.0119, 0.3774, 0.6833], ["Se", "36f", 0.0115, 0.3725, 0.9522]], "relaxed_in": "r²SCAN", "starting_structure": "a measured one from the Crystallography Open Database"}, "ground_state": {"method": "r²SCAN", "program": "our DFT code", "energy_above_hull_meV_per_atom": 23, "magnetic_order": "none"}, "run_times": {"this_property": ["Our DFT code, r²SCAN single point with Bader charges (72 atoms, 50 k-points): 3.0 min on 16 vCPUs (Intel Xeon)."]}}